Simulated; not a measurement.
{"formula": "LaPt6Ga4", "space_group": "P-6m2", "property": "orbital make-up of the electronic states", "method": {"name": "r²SCAN, with Löwdin's projections of the states", "program": "our DFT code", "known_error": "In our tests on 61 crystals, our DFT code and VASP agreed within 0.05 eV on a centre and 1 point on a share nine times in ten, but another choice of orbitals often changes a share by 10 to 60% of itself, and typically moves a centre by 0.1 eV, or by 0.3 for an early metal's d and 0.7 for a metal's p."}, "notes": ["Our DFT code projects the states on free atoms' orbitals, made orthogonal by Löwdin's method, and our own script averages over energy, so counts and shares are approximate.", "A shell's centre is the mean energy of the middle 80% of its filled states, over all its element's atoms, and its marks are the means around their 10% and 90% points. Its count includes its share of the bonds, so a formally empty shell has one too.", "Energies are from the Fermi level, and states are counted down to −12 eV, or −17 for La 5d, Ga 4s and Ga 4p. A shell may have gaps between its marks, so its centre is a mean and needn't be a level. Weight in a distant band can pull a mark far out, and the centre too.", "Densities of states are of both spins, and are converged to about 5%, except beside narrow peaks and in dips. Those at the Fermi level are averaged over about 0.1 eV, so beside a steep edge they take in its tail.", "The rest of the states lies in shells that aren't named, such as most elements' outer s, or in no orbital, as between the atoms. Most metals' empty p shells aren't projected on, so their neighbours' counts and shares take in part of that weight.", "The d shell of La is wide enough to take in part of the neighbours' states, so its weight in the filled states and at the Fermi level can be too high.", "The f shell of La is empty in the free atom, so its count is mixed in from other states, and its weight in the filled states and at the Fermi level depends much on the projection.", "These states are calculated without spin–orbit coupling, which would split Pt 5d."], "structure": {"cell": {"a": 7.318, "c": 3.973}, "sites": [["La", "1a", 0, 0, 0], ["Pt", "3j", 0.5333, 0.4667, 0], ["Pt", "3k", 0.1982, 0.8018, 0.5], ["Ga", "1c", "1/3", "2/3", 0], ["Ga", "3k", 0.8003, 0.1997, 0.5]], "relaxed_in": "r²SCAN", "starting_structure": "a calculated one from the Alexandria database"}, "values": {"filled_shells": {"La 5d": {"electrons_per_atom": 2.1, "centre_eV": -3.12, "lower_mark_eV": -7.3, "upper_mark_eV": -0.3}, "La 4f": {"electrons_per_atom": 0.2, "centre_eV": -2.33, "lower_mark_eV": -5.1, "upper_mark_eV": -0.3}, "Pt 5d": {"electrons_per_atom": 9.0, "centre_eV": -3.57, "lower_mark_eV": -5.7, "upper_mark_eV": -1.8}, "Ga 4s": {"electrons_per_atom": 1.2, "centre_eV": -7.33, "lower_mark_eV": -9.9, "upper_mark_eV": -1.7}, "Ga 4p": {"electrons_per_atom": 2.2, "centre_eV": -4.26, "lower_mark_eV": -7.8, "upper_mark_eV": -1.0}}, "states_at_the_fermi_level_per_eV_per_atom": 0.46, "mean_states_per_eV_per_atom_in_ranges_from_the_fermi_level": {"−1.5 to 0 eV": 0.39, "−0.3 to 0 eV": 0.44, "0 to 0.3 eV": 0.42, "0 to 1.5 eV": 0.37}, "shares_at_the_fermi_level_percent": {"Pt 5d": 43, "Ga 4p": 26, "La 5d": 12, "Ga 4s": 5, "La 4f": 1, "the rest": 11}, "states_at_the_fermi_level_per_eV_per_atom_of_its_element": {"La 5d": 0.63, "La 4f": 0.075, "Pt 5d": 0.37, "Ga 4s": 0.067, "Ga 4p": 0.33}}, "ground_state": {"method": "r²SCAN", "program": "our DFT code", "energy_above_hull_meV_per_atom": 0, "magnetic_order": "none"}, "notes_on_the_results": {"notes": ["Within 1.5 eV of the Fermi level the density of states, per eV and atom and averaged over about 0.1 eV, is highest (0.71) at −1.35 eV. Within 1.5 eV of the Fermi level it is lowest (0.25) at −1.00 eV."]}, "run_times": {"this_property": ["Our DFT code, r²SCAN single point with density of states (11 atoms, 324 k-points, 2,057-point k-mesh for the density of states): 35 s on 16 vCPUs (AMD EPYC)."]}}